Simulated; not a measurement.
{"formula": "SrPtAl4", "space_group": "Cmcm", "property": "relaxed structure and formation energy", "method": {"name": "r²SCAN", "program": "dft", "known_error": "On alloys and other crystals with few anions or none in our tests, it missed measured formation enthalpies by 0.05 eV per atom and volumes by 1.5% on average. Its competing phases and elements may have used any of our builds. Put on one zero, their energies agreed within 0.13 meV per atom in nine of ten, but about one magnetic run in fifty ended in another state."}, "notes": ["A learned potential took the relaxation's first steps, and DFT finished it. No distortion of lower symmetry was looked for, except any that an order of spins or orbitals brings, so the crystal may be unstable against one.", "The values with spin–orbit coupling rest on a further run, with no atom moved. All the others leave it out.", "The hull is built from a list of measured and predicted phases of these elements, in the same method. Most of those were relaxed by a learned potential and then loosely by DFT, which in a few left the potential's cell as it was.", "In our tests the cohesive energies of 22 transition metals missed by 0.4 eV per atom on average, and a compound carries its elements' errors in proportion.", "The states at the Fermi level are averaged over about 0.1 eV.", "A label such as Al1 counts that element's sites, in the structure's order.", "The formation energy is relative to fcc Sr (ferromagnetic in r²SCAN, unlike the real metal; the moments lower that metal by about 8 meV per Sr atom), fcc Pt and fcc Al.", "Our list of phases has no other structure of this formula, so none was compared."], "values": {"formation_energy_eV_per_atom": -0.62, "energy_above_hull_meV_per_atom": 84, "cohesive_energy_eV_per_atom": 4.26, "band_gap_eV": 0.0, "states_at_fermi_level_per_eV_per_atom": 0.28, "unenhanced_sommerfeld_coefficient_mJ_per_K2_per_mol_of_atoms": 0.66, "density_g_per_cm3": 5.45, "volume_Å3_per_atom": 19.82, "magnetic_order": "none", "formation_energy_with_spin_orbit_eV_per_atom": -0.617, "band_gap_with_spin_orbit_eV": 0.0, "states_at_fermi_level_with_spin_orbit_per_eV_per_atom": 0.28, "dimensions_of_bonding": 3, "is_polar": false, "nearest_neighbours_Å": {"Pt–Al": 2.44, "Al–Al": 2.68, "Sr–Al": 3.12}, "neighbours": {"Sr": "13 Al at 3.12 to 3.50 Å and 2 Pt at 3.36 Å", "Pt": "7 Al (1 at 2.44, 2 at 2.53 and 4 at 2.58 Å) and 2 Sr at 3.36 Å", "Al1": "6 Al (4 at 2.98 and 2 at 3.11 Å) and 4 Sr at 3.35 Å", "Al2": "1 Pt at 2.44 Å, 8 Al (4 at 2.98 and 4 at 3.16 Å) and 3 Sr (1 at 3.12 and 2 at 3.50 Å) [distorted cuboctahedron]", "Al3": "3 Pt (1 at 2.53 and 2 at 2.58 Å), 6 Al (1 at 2.68 and 5 at 3.00 to 3.16 Å) and 3 Sr (2 at 3.19 and 1 at 3.40 Å)"}, "lowest_mixture_of_other_formulas": [{"formula": "Sr2Pt3Al8", "space_group": "P4_2/nmc", "share_of_atoms": 0.722, "formation_energy_eV_per_atom": -0.875, "structure_is_from": "OQMD"}, {"formula": "SrAl4", "space_group": "I4/mmm", "share_of_atoms": 0.278, "formation_energy_eV_per_atom": -0.26, "structure_is_from": "the Materials Project"}], "energy_above_that_mixture_meV_per_atom": 84}, "structure": {"cell": {"a": 4.274, "b": 16.289, "c": 6.833}, "sites": [["Sr", "4c", 0, 0.3809, 0.25], ["Pt", "4c", 0, 0.7221, 0.25], ["Al", "4a", 0, 0, 0], ["Al", "4c", 0, 0.5725, 0.25], ["Al", "8f", 0, 0.1893, 0.0541]], "relaxed_in": "r²SCAN", "before_relaxation": {"source": "a calculated one from the Alexandria database", "space_group": "Cmcm", "cell": {"a": 4.309, "b": 16.254, "c": 6.84}, "sites": [["Sr", "4c", 0, 0.3804, 0.25], ["Pt", "4c", 0, 0.722, 0.25], ["Al", "4a", 0, 0, 0], ["Al", "4c", 0, 0.5709, 0.25], ["Al", "8f", 0, 0.187, 0.053]]}}, "notes_on_the_results": {"notes": ["The relaxed crystal is itself among the listed phases, one built by analogy with a form of SrPtIn₄.", "No moments survive from a start with parallel spins."]}, "run_times": {"relaxation_and_ground_state": ["The learned potential PET-MAD, first guess at the structure, which DFT may not use (12 atoms): 15 s on 4 vCPUs (Intel Xeon).", "r²SCAN single point, 4 runs (12 atoms): from 9 s (160 k-points, light settings) to 24 s (160 k-points, spin-polarised, light settings) on 4 vCPUs (AMD EPYC), summing to 70 s.", "r²SCAN relaxation (12 atoms, 162 k-points, 5 steps): 10 s on 16 vCPUs (AMD EPYC).", "r²SCAN single point with band energies (12 atoms, 200 k-points, bands at 190 k-points): 10 s on 16 vCPUs (AMD EPYC).", "r²SCAN single point with density of states (12 atoms, 135 k-points, 1,080-point k-mesh for the density of states): 8 s on 16 vCPUs (AMD EPYC).", "r²SCAN+SOC single point with density of states (12 atoms, 135 k-points, 1,080-point k-mesh for the density of states): 22 s on 16 vCPUs (AMD EPYC).", "Together these used 19 vCPU-minutes."]}}